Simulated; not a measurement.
{"formula": "RbNaVI6", "space_group": "P312", "property": "Bader charges", "method": {"name": "r²SCAN+U+rVV10 (U = 1 eV on V), with Bader's analysis of the density", "program": "our DFT code", "known_error": "In our tests on over 100 crystals, our DFT code's and VASP's mean charges of an element differed by 0.01 e in the median, and by about 0.3 e at most, in perchlorates, where our DFT code's match a calculation with all the electrons."}, "notes": ["A Bader charge is not an oxidation state: in a salt it's usually smaller, and in an alloy it also counts how the atoms share the space.", "Our own script averages the atoms' charges, and gives any maximum of the density on a bond between two like atoms of a non-metal or metalloid to those atoms.", "The values leave out spin–orbit coupling.", "The remaining notes are on the crystal's structure and ground state.", "The ground state's band edges weren't searched for again with spin–orbit coupling, so its gap with that may be too wide. The ground state's two gaps alone don't show whether spin–orbit coupling has inverted the bands.", "In our tests on five chlorides and bromides, the gap in r²SCAN with a U was up to 1.5 eV too narrow.", "With spin–orbit coupling a gap in r²SCAN+U+rVV10 is usually too narrow, unless the bands are inverted, so it needn't be nearer the real one than the gap without.", "r²SCAN+U+rVV10 can choose the wrong magnetic order, or give one to a crystal that really has none."], "structure": {"cell": {"a": 7.772, "c": 7.269}, "sites": [["Rb", "1a", 0, 0, 0], ["Na", "1d", "1/3", "2/3", 0.5], ["V", "1f", "2/3", "1/3", 0.5], ["I", "6l", 0.3956, 0.0366, 0.7221]], "relaxed_in": "r²SCAN+U+rVV10 (U = 1 eV on V)", "starting_structure": "a calculated one from the Alexandria database"}, "values": {"mean_charges_e": {"Rb": 0.83, "Na": 0.86, "V": 1.52, "I": -0.53}, "mean_basin_volumes_Å3": {"Rb": 30.3, "Na": 9.8, "V": 11.1, "I": 52.7}}, "ground_state": {"method": "r²SCAN+U+rVV10", "program": "our DFT code", "energy_above_hull_meV_per_atom": 165, "magnetic_order": "antiferromagnetic"}, "notes_on_the_results": {"notes": ["The basins leave out 3% of the cell, where the density is under 0.001 electrons per bohr³."]}, "run_times": {"this_property": ["Our DFT code, r²SCAN+U+rVV10 single point with Bader charges (18 atoms, 75 k-points, spin-polarised): 55 s on 16 vCPUs (Intel Xeon)."]}}